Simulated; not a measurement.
{"formula": "C13H11ClN2O2", "space_group": "P2_1", "property": "Bader charges", "method": {"name": "r²SCAN+rVV10, with Bader's analysis of the density", "program": "our DFT code", "known_error": "In our tests on over 100 crystals, our DFT code's and VASP's mean charges of an element differed by 0.01 e in the median, and by about 0.3 e at most, in perchlorates, where our DFT code's match a calculation with all the electrons."}, "notes": ["Sites are numbered by element in the order of the structure's list, and are given only where an element's atoms differ by 0.05 e or more.", "A Bader charge is not an oxidation state: in a salt it's usually smaller, and in an alloy it also counts how the atoms share the space.", "Our own script averages the atoms' charges, and gives any maximum of the density on a bond between two like atoms of a non-metal or metalloid to those atoms.", "The remaining notes are on the crystal's structure and ground state.", "In a crystal of molecules, the gap in r²SCAN+rVV10 was typically 35 to 45% narrower than by G₀W₀ in our tests."], "structure": {"cell": {"a": 8.626, "b": 6.559, "c": 10.96, "beta": 112.16}, "sites": [["C", "2a", 0.0088, 0, 0.1142], ["C", "2a", 0.0381, 0.9951, 0.8991], ["C", "2a", 0.0643, 0.4984, 0.0247], ["C", "2a", 0.0778, 0.7841, 0.4592], ["C", "2a", 0.1795, 0.9921, 0.179], ["C", "2a", 0.19, 0.4908, 0.2955], ["C", "2a", 0.2037, 0.6189, 0.5157], ["C", "2a", 0.2135, 0.9855, 0.9712], ["C", "2a", 0.2389, 0.4971, 0.0942], ["C", "2a", 0.2542, 0.495, 0.4405], ["C", "2a", 0.275, 0.6096, 0.6627], ["C", "2a", 0.2827, 0.9795, 0.1063], ["C", "2a", 0.3022, 0.4917, 0.2289], ["H", "2a", 0.0316, 0.2575, 0.5152], ["H", "2a", 0.0349, 0.7971, 0.3529], ["H", "2a", 0.0735, 0.5053, 0.8315], ["H", "2a", 0.1322, 0.9285, 0.5065], ["H", "2a", 0.1897, 0.6845, 0.7011], ["H", "2a", 0.2364, 0.9932, 0.2857], ["H", "2a", 0.2985, 0.4535, 0.6996], ["H", "2a", 0.3216, 0.5001, 0.0405], ["H", "2a", 0.3935, 0.6933, 0.7023], ["H", "2a", 0.4171, 0.9663, 0.1554], ["H", "2a", 0.4362, 0.4927, 0.284], ["O", "2a", 0.3127, 0.0922, 0.8131], ["O", "2a", 0.4364, 0.8388, 0.9399], ["N", "2a", 0.0251, 0.4892, 0.2337], ["N", "2a", 0.3282, 0.9725, 0.9022], ["Cl", "2a", 0.4157, 0.3185, 0.5145]], "relaxed_in": "r²SCAN+rVV10", "starting_structure": "a measured one from the Crystallography Open Database"}, "values": {"mean_charges_e": {"C": 0.11, "H": 0.06, "O": -0.48, "N": -0.44, "Cl": -0.27}, "charges_of_unlike_sites_e": {"C1": -0.03, "C2": 0.58, "C3": -0.01, "C4": -0.01, "C5": 0.0, "C6": 0.64, "C7": 0.07, "C8": 0.22, "C9": -0.02, "C10": 0.01, "C11": -0.03, "C12": 0.02, "C13": -0.03, "H1": 0.04, "H2": 0.04, "H3": 0.07, "H4": 0.03, "H5": 0.03, "H6": 0.08, "H7": 0.05, "H8": 0.11, "H9": 0.05, "H10": 0.11, "H11": 0.09, "N1": -1.26, "N2": 0.37}, "mean_basin_volumes_Å3": {"C": 9.5, "H": 6.6, "O": 17.4, "N": 11.0, "Cl": 30.8}}, "ground_state": {"method": "r²SCAN+rVV10", "program": "our DFT code", "energy_above_hull_meV_per_atom": 372, "magnetic_order": "none"}, "run_times": {"this_property": ["Our DFT code, r²SCAN+rVV10 single point with Bader charges (58 atoms, 72 k-points): 55 s on 16 vCPUs (Intel Xeon)."]}}